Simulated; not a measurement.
{"formula": "Ba4Rh3C5", "space_group": "C2/m", "property": "plasma frequency and Fermi velocity", "method": {"name": "r²SCAN", "program": "The DFT code and BoltzTraP2 26.3.1", "known_error": "In our tests on 28 metals, its plasma frequencies missed the measured ones by 13% in the median and were mostly too high, most of all in the magnets Fe and FeSn, at 1.7 and 2.6 times the measured."}, "notes": ["BoltzTraP2 interpolated the bands from 614 irreducible k-points. The sums over the Fermi surface are at 300 K, without spin–orbit coupling. The plasma frequency is Drude's, unscreened. All electrons are taken to have one mean free path λ, which isn't calculated. Correlations that make electrons heavier are left out."], "values": {"plasma_frequency_eV": 1.89, "rms_fermi_velocity_1e5_m_per_s": 2.77, "resistivity_times_mean_free_path_1e-16_ohm_m2": 41.9, "lowest_plasma_frequency_eV": 0.6, "highest_plasma_frequency_eV": 2.73, "resistivity_times_mean_free_path_along_best_axis_1e-16_ohm_m2": 20.8, "resistivity_times_mean_free_path_along_worst_axis_1e-16_ohm_m2": 303}, "structure": {"cell": {"a": 11.973, "b": 4.136, "c": 10.933, "beta": 109.01}, "sites": [["Ba", "4i", 0.0949, 0, 0.3922], ["Ba", "4i", 0.2505, 0, 0.8448], ["Rh", "2a", 0, 0, 0], ["Rh", "4i", 0.4616, 0, 0.1609], ["C", "2b", 0, 0.5, 0], ["C", "4i", 0.3397, 0, 0.3891], ["C", "4i", 0.399, 0, 0.3102]], "relaxed_in": "r²SCAN", "starting_structure": "a calculated one from the Alexandria database"}, "ground_state": {"method": "r²SCAN", "program": "dft", "energy_above_hull_meV_per_atom": 0, "magnetic_order": "none"}, "notes_on_the_results": {"notes": ["The plasma frequency is 2.73 eV along b, 1.70 at 3° from c and 0.60 at 3° from the normal to the bc plane, with a root mean square of 1.89. On their own k-mesh, these sums have 0.38 states per eV and atom at the Fermi level.", "The resistivity times λ is 20.8 × 10⁻¹⁶ Ω m² along b, 49.4 at 3° from c and 303 at 3° from the normal to the bc plane, with a harmonic mean of 41.9."]}, "run_times": {"this_property": ["r²SCAN single point with band energies, 5 runs (12 atoms, 180 k-points): from 12 s (bands at 85 k-points) to 23 s (bands at 614 k-points) on 16 vCPUs (AMD EPYC), summing to 91 s.", "BoltzTraP2, band interpolation and Boltzmann transport, 3 runs (12 atoms, 3 bands): from 3 s (85 irreducible k-points) to 4 s (614 irreducible k-points) on 4 vCPUs (AMD EPYC), summing to 10 s.", "Together these used 25 vCPU-minutes."]}}